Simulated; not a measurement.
{"formula": "PdTi4S8", "space_group": "F-43m", "property": "Bader charges", "method": {"name": "r²SCAN, with Bader's analysis of the density", "program": "our DFT code", "known_error": "In our tests on over 100 crystals, our DFT code's and VASP's mean charges of an element differed by 0.01 e in the median, and by about 0.3 e at most, in perchlorates, where our DFT code's match a calculation with all the electrons."}, "notes": ["A Bader charge is not an oxidation state: in a salt it's usually smaller, and in an alloy it also counts how the atoms share the space.", "Our own script averages the atoms' charges, and gives any maximum of the density on a bond between two like atoms of a non-metal or metalloid to those atoms.", "Electrons between the atoms, as in an electride, count as an atom's unless the density has a maximum there."], "caution": "The crystal's structure or ground state is in some doubt; see the notes after the results.", "structure": {"cell": {"a": 10.016}, "sites": [["Pd", "4a", 0, 0, 0], ["Ti", "16e", 0.3771, 0.3771, 0.3771], ["S", "16e", 0.1333, 0.1333, 0.1333], ["S", "16e", 0.6198, 0.6198, 0.6198]], "relaxed_in": "r²SCAN", "starting_structure": "a calculated one from the Alexandria database"}, "values": {"mean_charges_e": {"Pd": 0.32, "Ti": 1.84, "S": -0.96}, "mean_basin_volumes_Å3": {"Pd": 19.6, "Ti": 9.0, "S": 24.5}}, "ground_state": {"method": "r²SCAN", "program": "our DFT code", "energy_above_hull_meV_per_atom": 39, "magnetic_order": "none"}, "notes_on_the_results": {"notes": ["The remaining notes are on the crystal's structure and ground state.", "The crystal lies 39 meV per atom above another structure of this formula, one built by analogy with a form of NiTi₄S₈, in space group C2/m.", "The ground state's bands, in r²SCAN, touch or overlap only slightly, and that functional can close a real gap."]}, "run_times": {"this_property": ["Our DFT code, r²SCAN single point with Bader charges (13 atoms, 7×7×7 k-mesh): 26 s on 4 vCPUs (Intel Xeon)."]}}